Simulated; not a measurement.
{"title": "Br moving from its neighbour to (*Ge)(*GeBr)(*Si)SiBr, on bare Si₀.₅Ge₀.₅(100), with buckled dimers (p(2×2)) (after 1 Br₂)", "sort": "transfer of an end group", "process": "chemical etching, by neutral molecules or atoms in a vacuum, with no ions, light or solvent", "equation": "(*Ge)(*GeBr)(*Si)SiBr → (*Ge)(*Si)SiBr₂ + *Ge", "notation": "A star marks an atom that is bound to the rest of the solid, a dot a dangling bond, and (g) one molecule or atom in the gas.", "surface": "bare Si₀.₅Ge₀.₅(100), with buckled dimers (p(2×2)). The surface had already been through *Si + *Ge + Br₂(g) → *Si–Br + *Ge–Br. Each earlier step gave the lowest such product that a search found, whatever its barrier.", "series": [{"series": "A surface atom takes a neighbour's end group (the earlier steps: 1 × Br₂; the group that moves: Br)", "what_changes": "the surface and its site", "here": "bare Si₀.₅Ge₀.₅(100), with buckled dimers (p(2×2)); Si"}, {"series": "A surface atom takes a neighbour's end group (the surface: bare Si₀.₅Ge₀.₅(100), with buckled dimers (p(2×2)); the earlier steps: 1 × X₂; the group that moves: X; the atom: Si)", "what_changes": "the halogen X", "here": "Br"}], "method": {"slab": "The slab was cut from the bulk crystal, with 7 atomic layers and an H-capped back. The lowest 2 layers and their H are held. For this record DFT relaxed all but the 32 held atoms of the slab's 74 (Ge₂₈Si₂₈H₁₆Br₂), in a periodic cell of 11.07 by 11.07 Å at 90° (1.22 nm²) that is 25 Å high. The cell's sides and the held atoms' places were set beforehand, with our DFT code, another plane-wave PAW code.", "dft": "Plane-wave PAW DFT in VASP 6.6.1, with a cutoff of 500 eV, a 2×2 mesh of k-points shifted from Γ by 0.5 and 0.5 of a step, Gaussian smearing of 0.01 eV and a dipole correction. The PAW datasets are VASP's Br_GW, Ge_GW, Ge_d, H_GW and Si, whose projectors are applied in real space on slabs. Of an element's two, the one with the d shell as valence is for its atoms in the bonds that the search named, those that leave, those bound to N, O or F before the step, and a gas's. Structures were converged on r²SCAN+rVV10's own forces, to 0.03 eV/Å unless a doubt says otherwise, by our optimiser, in which a learned potential only chooses the next point. Each energy is then a single point from a fresh start, with its total moment held at a whole number. Where a closed shell on a slab had orbitals that polarise easily, or a narrow gap, a start with opposed moments was tried too, and a triplet if that won, if the gap was narrow or, in r²SCAN+rVV10, if one atom had filled and empty levels close together. A molecule with a small gap was tried at other total moments. Other methods began from r²SCAN+rVV10's moments, and on a slab kept an open shell's total. The lowest state is given, and that search can miss a lower one. The values in HSE06-D3(BJ), rev-vdW-DF2 and RPBE are such single points on r²SCAN+rVV10's structures, and not those methods' own minima or saddles. RPBE has no dispersion term, so can put a state that dispersion binds, as it does a large adsorbed molecule, far too high. Short launches in RPBE start each run, seed its spins, and print the charges of r²SCAN+rVV10's orbitals, which they then hold still. Their energies and forces, of which VASP can warn, aren't used. HSE06's exact exchange is on VASP's coarser grid (PRECFOCK = Fast), which by an estimate puts about 1% of such cases off by 0.02 to 0.05 eV, or over 10% of a small value.", "search": "Paths were searched with the potential PET-MAD (PET-MAD-S 1.6, learned from r²SCAN without spin), with D3(BJ) added. From 2 choices of reacting atoms it relaxed 95 poses with the bonds half made, tried to climb from 4 of them to saddles, and drove the bonds from 26 other starts, and found 20 paths, repeats included. The choices were of these sorts: from the bonded neighbour; from the neighbour, from which it parts. 5 of the lowest paths were then tried in DFT. The record gives the lowest, preferring those without side reactions. A lower path, or another reaction altogether, may exist. Beside those counts, a second search from 22 new starts, with another learned potential, offered DFT no further path. The lowest product was also sought by a second search, from new starts."}, "known_errors": ["Against seven measured activation energies of eliminations from silanes, halodisilanes and germanes in the gas, r²SCAN+rVV10 with zero-point terms was off by 0.18 eV on average (8%), and missed our mark on the changes between like reactions (0.28 eV off, or about 100% of their mean size). On those molecules ωB97M-V (7%) and CCSD(T) (5%) met our marks. Taking SiF₂, SiCl₂, GeCl₂ or GeBr₂ out of a whole dimer on a perfect (100) terrace needed about twice the energy that their measured desorption temperatures imply (2.1 eV or 93% more, for an assumed prefactor of 10¹⁴ per second), which missed our mark, so a real face probably loses them by another route. These checks, and any counts of repeated searches, are from calculations in our DFT code, another code. The quickest 26 of 28 steps that were searched afresh in both codes had the same sort of outcome, though in one a search found only a part of the path. Their r²SCAN+rVV10 barriers and other energies differed by a mean 0.018 eV (under 2%), and by at most 0.05 eV but for two reaction energies (0.13 and 0.28 eV), whose searches probably found different products. The other 2 weren't compared.", "In a random 44 steps with a whole barrier, a harder search from another seed moved that by a mean 0.04 eV (3%), and lowered no highest saddle by over 0.05 eV, but in two it found only a barrier 0.3 or 0.5 eV (5 or 48%) higher. Of eight with a partial or stray path, it lowered one by 1.05 eV (75% of those barriers' mean). Of 11 with no barrier, it gave a saddle in one. ", "Energies are electronic ones, extrapolated to no smearing, with no zero-point, thermal or entropy terms and no spin–orbit coupling. They hold for this slab and coverage, and the slab's size wasn't varied for this case.", "A surface that earlier steps prepared may not be in its lowest form. "], "doubts": ["The alloy is one random arrangement, with each layer half Ge and every dimer Si–Ge, whereas Ge gathers at a real face."], "reacting_bonds": {"mechanism_searched": "The reacting Si atom takes Br from the Ge atom to which it's bonded. The bond between the two is free to part or stay.", "site_and_mechanism": "from the bonded neighbour", "bonds_to_form": ["Si49–Br74"], "bonds_to_break": ["Ge52–Br74"], "bonds_free_to_break_or_stay": ["Si49–Ge52"]}, "outcome": "No saddle was found, and the barrier is unknown. The atoms were dragged into the product's bonding, and fell out of it when they were let go.", "values": [{"quantity": "barrier", "definition": "No saddle was found, in r²SCAN+rVV10. The other methods didn't test that.", "eV": null}, {"quantity": "reaction energy to the lowest product found", "definition": "The same equation's energy, to the lowest product of a separate search over sites and conformers, which a learned potential proposed and DFT relaxed. No path to that product was calculated. This case's series take this value. Its route or site: from the neighbour, from which it parts. In it Si49 is bonded to Br73, Br74, Si42 and Ge41; Ge52 is bonded to Ge44, Ge45, Si29, Si32, Si37, Ge36 and Ge39; Br74 is bonded to Si49. The lowest product also has Si29–Ge52, Si32–Ge52 and Ge39–Ge52 formed, and Si49–Ge52 parted, which its energy includes.", "eV": {"r²SCAN+rVV10": 2.42, "HSE06-D3(BJ)": 2.45, "rev-vdW-DF2": 2.05, "RPBE": 2.38}, "agreement": "The slab's 3 methods with dispersion agree on the sign, and span 0.40 eV, or 17% of r²SCAN+rVV10's value. RPBE, without dispersion, has the same sign as r²SCAN+rVV10."}], "states": {"about": "All of these are r²SCAN+rVV10's, unless a key names another method. An atom's number is its place in the cell, and a bonded neighbour is any atom within about 1.3 times the sum of the covalent radii, which at a saddle can be a mere contact. Energies count from the surface before the step, with any arriving gas far away. A slab's gap and edges are those of the whole thin slab at its k-points, surface states and underside included, so they aren't the material's own. Those points omit Γ, so they can overstate even the slab's gap, and serve only to compare states. The dipole is the whole cell's, and is positive where its positive end is on top. Bader's charges are left out where their basins were doubtful, and on a slab with covalent bonds between like atoms, where their signs can mislead. Hirshfeld's are on another scale, and are usually several times smaller. ", "in_order": [{"state": "the surface before the step", "is": "a minimum", "energy_eV": 0.0, "lengths_Å": {"Si49–Br74": 3.99, "Ge52–Br74": 2.34, "Si49–Ge52": 2.47}, "bonded_neighbours_Å": {"Si49": "Br73 2.24, Si42 2.36, Ge41 2.41, Ge52 2.47", "Ge52": "Br74 2.34, Ge44 2.46, Ge45 2.47, Si49 2.47", "Br74": "Ge52 2.34"}, "hirshfeld_charges_e": {"Si49": 0.08, "Ge52": 0.09, "Br74": -0.14}, "gap_eV": {"r²SCAN+rVV10": 0.67, "HSE06-D3(BJ)": 1.04}, "band_edges_from_the_vacuum_eV": {"r²SCAN+rVV10": {"highest_filled": -5.63, "lowest_empty": -4.96}, "HSE06-D3(BJ)": {"highest_filled": -5.82, "lowest_empty": -4.77}}, "dipole_e_Å": -0.42}, {"state": "the path's start", "is": "a minimum", "energy_eV": 0.0, "lengths_Å": {"Si49–Br74": 3.98, "Ge52–Br74": 2.33, "Si49–Ge52": 2.47}}, {"state": "the path's end", "is": "no minimum, but the point to which the atoms were dragged", "energy_eV": 1.33, "lengths_Å": {"Si49–Br74": 2.34, "Ge52–Br74": 3.07, "Si49–Ge52": 2.61}}]}, "structures": {"about": "Positions in Å of the reacting groups and the atoms that hold them, with the vacuum along +z. The minima and saddles are r²SCAN+rVV10's. The slab is periodic in its plane, so two bonded atoms may be printed a cell apart.", "the path's start": "Ge41 4.14 4.00 14.00; Si42 7.04 6.91 13.89; Ge44 6.86 1.43 13.95; Ge45 9.66 4.24 13.84; Si49 5.97 5.15 15.06; Ge52 7.72 3.41 15.12; Br73 5.49 5.75 17.16; Br74 8.34 2.86 17.30"}, "run_times": ["search for the lowest product with the learned potential PET-MAD and D3(BJ), 2 runs (74 atoms): 145 to 254 s each on 16 vCPUs (AMD EPYC).", "r²SCAN+rVV10 relaxation in VASP, with the learned potential PET-MAD choosing the steps (72 atoms): 555 s on 16 vCPUs (AMD EPYC).", "r²SCAN+rVV10 single point in VASP, after a rough start in RPBE, 8 runs (72 to 74 atoms): 862 to 1,535 s each on 32 vCPUs (AMD EPYC, Intel Xeon).", "r²SCAN+rVV10 relaxation of a molecule in VASP, with the learned potential PET-MAD choosing the steps (2 atoms): 223 s on 8 vCPUs (AMD EPYC).", "r²SCAN+rVV10 single point of a molecule in VASP, after a rough start in RPBE (2 atoms): 199 s on 8 vCPUs (AMD EPYC).", "r²SCAN+rVV10 relaxation in VASP, with the learned potential PET-MAD choosing the steps, 5 runs (74 atoms): 363 to 760 s each on 32 vCPUs (AMD EPYC, Intel Xeon).", "relaxations with the learned potential PET-MAD and D3(BJ) (74 atoms): 78 s on 8 vCPUs (AMD EPYC).", "search for the step's paths with the learned potential PET-MAD and D3(BJ) (74 atoms): 1,971 s on 16 vCPUs (AMD EPYC).", "starts for a second search with the learned potential PET-MAD and D3(BJ) (74 atoms): 190 s on 8 vCPUs (AMD EPYC).", "searches for saddles and their ends with a learned potential, and not DFT (74 atoms): 71 s on one shared H100.", "r²SCAN+rVV10 search for saddles and their ends in VASP, with the learned potential PET-MAD choosing the steps (74 atoms): 7,126 s on 32 vCPUs (Intel Xeon).", "first guesses at the step's saddles with the learned potential PET-MAD and D3(BJ) (74 atoms): 266 s on 16 vCPUs (AMD EPYC).", "relaxations with a learned potential, and not DFT (74 atoms): 8 s on one shared H100.", "checks of the proposed structures with the learned potential PET-MAD and D3(BJ) (74 atoms): 20 s on 8 vCPUs (AMD EPYC).", "rev-vdW-DF2 single point in VASP, after a rough start in RPBE, 2 runs (74 atoms): 591 to 971 s each on 16 vCPUs (AMD EPYC, Intel Xeon).", "RPBE single point in VASP, after a rough start in RPBE, 2 runs (74 atoms): 444 to 469 s each on 16 vCPUs (Intel Xeon).", "HSE06-D3(BJ) single point in VASP, after a rough start in RPBE, 2 runs (74 atoms): 1,300 to 1,696 s each on 32 vCPUs (Intel Xeon).", "r²SCAN+rVV10 force constants by finite differences in VASP (74 atoms): 3,762 s on 32 vCPUs (AMD EPYC)."]}